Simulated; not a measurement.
{"series": "Monolayers with Re on the site of an anion", "what_changes": "the host", "about": "These values are gathered from the members' own records, and the series may have further members that aren't given here. A pair of members is compared in the methods that have both. The methods disagree on it if two put it in opposite orders, each by more than any stated margin, and it's otherwise too close to tell if one is within that margin. Signs are counted likewise. A percentage is null where the mean size is within the margin. Agreement between methods doesn't show that they're right.", "quantities": [{"quantity": "the neutral defect's formation energy, with every element from its own phase, in eV", "methods_and_checks": ["Plane-wave DFT, of single defects or pairs in free-standing monolayers, in cells of 72 to 252 sites at Γ, with no spin–orbit coupling. Each charge's lowest shape and spin was searched for, and charged cells are corrected to a lone defect. HSE06, r²SCAN+rVV10 and rev-vdW-DF2 are relaxed on their own lattices. The screened hybrid, whose exact exchange follows the sheet's screening, is a single point on HSE06's structure. X_Y is X on a site of Y, v a vacancy, ad an adatom and i an interstitial. The levels missed their lab check, by about 15% of the gap against 12 that were measured on substrates, and ordered those no better than chance. HSE06's type of doping was right in 24 of 26 cases. No formation energy was checked against a measurement."], "members": [{"member": "Re_S in MoS₂", "note": "Its reservoir is a metal that HSE06 suits poorly.", "HSE06": 5.84, "r²SCAN+rVV10": 6.22, "rev-vdW-DF2": 6.33}, {"member": "Re_Se in WSe₂", "note": "Its reservoir is a metal that HSE06 suits poorly.", "HSE06": 5.74, "r²SCAN+rVV10": 5.94, "rev-vdW-DF2": 5.92}, {"member": "Re_Se in MoSe₂", "note": "Its reservoir is a metal that HSE06 suits poorly.", "HSE06": 5.63, "r²SCAN+rVV10": 5.9, "rev-vdW-DF2": 5.91}, {"member": "Re_Te in MoTe₂", "note": "Its reservoir is a metal that HSE06 suits poorly.", "HSE06": 4.53, "r²SCAN+rVV10": 4.61, "rev-vdW-DF2": 4.43}, {"member": "Re_N in h-BN", "note": "Its reservoir is a metal that HSE06 suits poorly. The defect bends or strains the whole cell, so its energies depend on the cell's size, and a substrate would change them.", "HSE06": 9.93, "r²SCAN+rVV10": 10.36, "rev-vdW-DF2": 10.09}, {"member": "Re_Se in InSe", "note": "Its reservoir is a metal that HSE06 suits poorly.", "HSE06": 6.28, "r²SCAN+rVV10": 6.5, "rev-vdW-DF2": 5.9}, {"member": "Re_S in HfS₂", "note": "Its reservoir is a metal that HSE06 suits poorly.", "HSE06": 7.23, "r²SCAN+rVV10": 7.49, "rev-vdW-DF2": 6.88}, {"member": "Re_Se in PtSe₂", "note": "Its reservoir is a metal that HSE06 suits poorly. The defect overlaps its images, so this value depends on the cell's size. In r²SCAN+rVV10 it moves by +0.23 eV from Γ to the zone's boundary. At the charge 0 the same atoms were 1.3 eV lower as another defect, in HSE06, which isn't counted.", "HSE06": 4.25, "r²SCAN+rVV10": 4.47, "rev-vdW-DF2": 4.7}, {"member": "Re_S in SnS₂", "note": "Its reservoir is a metal that HSE06 suits poorly. At the charge 0 the same atoms were 1.9 eV lower as another defect, in HSE06, which isn't counted.", "HSE06": 4.57, "r²SCAN+rVV10": 4.99, "rev-vdW-DF2": 4.58}, {"member": "Re_Se in GaSe", "note": "Its reservoir is a metal that HSE06 suits poorly. At the charge 0 the same atoms were 2.6 eV lower as another defect, in HSE06, which isn't counted.", "HSE06": 6.48, "r²SCAN+rVV10": 6.71, "rev-vdW-DF2": 6.7}], "agreement": {"margin": 0.1, "all methods": {"on_each_member's_sign": {"agree": 10, "disagree": 0}, "on_each_pair's_order": {"agree": 37, "disagree": 3, "too_close_to_tell": 5}}, "r²SCAN+rVV10 against HSE06": {"on_each_member's_sign": {"agree": 10, "disagree": 0}, "on_each_pair's_order": {"agree": 42, "disagree": 0, "too_close_to_tell": 3}, "mean_difference": 0.271, "mean_absolute_difference_as_percent_of_the_mean_size": 4.5, "mean_absolute_difference_in_changes_between_members_as_percent_of_their_mean_size": 6.9}, "rev-vdW-DF2 against HSE06": {"on_each_member's_sign": {"agree": 10, "disagree": 0}, "on_each_pair's_order": {"agree": 37, "disagree": 3, "too_close_to_tell": 5}, "mean_difference": 0.096, "mean_absolute_difference_as_percent_of_the_mean_size": 4.3, "mean_absolute_difference_in_changes_between_members_as_percent_of_their_mean_size": 19.6}}}, {"quantity": "the (+1/0) level, in eV above the middle of each method's own gap", "methods_and_checks": ["Plane-wave DFT, of single defects or pairs in free-standing monolayers, in cells of 72 to 252 sites at Γ, with no spin–orbit coupling. Each charge's lowest shape and spin was searched for, and charged cells are corrected to a lone defect. HSE06, r²SCAN+rVV10 and rev-vdW-DF2 are relaxed on their own lattices. The screened hybrid, whose exact exchange follows the sheet's screening, is a single point on HSE06's structure. X_Y is X on a site of Y, v a vacancy, ad an adatom and i an interstitial. The levels missed their lab check, by about 15% of the gap against 12 that were measured on substrates, and ordered those no better than chance. HSE06's type of doping was right in 24 of 26 cases. No formation energy was checked against a measurement."], "members": [{"member": "Re_S in MoS₂", "note": "HSE06's gap is 2.22 eV. At the charge +1, r²SCAN+rVV10 has another shape or spin than HSE06, and rev-vdW-DF2 starts from that.", "HSE06": -1.02, "screened hybrid": -0.96, "r²SCAN+rVV10": -0.9, "rev-vdW-DF2": -0.72}, {"member": "Re_Se in WSe₂", "note": "HSE06's gap is 2.08 eV.", "HSE06": -1.05, "screened hybrid": -0.99, "r²SCAN+rVV10": -0.88, "rev-vdW-DF2": -0.71}, {"member": "Re_Se in MoSe₂", "note": "HSE06's gap is 1.98 eV.", "HSE06": -0.92, "screened hybrid": -0.82, "r²SCAN+rVV10": -0.72, "rev-vdW-DF2": -0.54}, {"member": "Re_Te in MoTe₂", "note": "HSE06's gap is 1.57 eV.", "HSE06": -0.65, "screened hybrid": -0.59, "r²SCAN+rVV10": -0.59, "rev-vdW-DF2": -0.62}, {"member": "Re_N in h-BN", "note": "HSE06's gap is 5.67 eV.", "HSE06": -1.88, "screened hybrid": -1.62, "r²SCAN+rVV10": -2.13, "rev-vdW-DF2": -2.09}, {"member": "Re_Se in InSe", "note": "HSE06's gap is 2.27 eV. At the charge +1, r²SCAN+rVV10 has another shape or spin than HSE06, and rev-vdW-DF2 starts from that. At the charge +1 the same atoms were 0.3 eV lower as another defect, in r²SCAN+rVV10's rough search, though against the neutral state the counted one then gained most of that in the main cell.", "HSE06": -0.17, "screened hybrid": -0.2, "r²SCAN+rVV10": -0.25, "rev-vdW-DF2": -0.01}, {"member": "Re_S in HfS₂", "note": "HSE06's gap is 2.18 eV.", "HSE06": 0.39, "screened hybrid": 0.35, "r²SCAN+rVV10": 0.2, "rev-vdW-DF2": -0.04}, {"member": "Re_Se in PtSe₂", "note": "No such level was found in or near the gap."}, {"member": "Re_S in SnS₂", "note": "HSE06's gap is 2.52 eV. At the charge +1, r²SCAN+rVV10 has another shape or spin than HSE06, and rev-vdW-DF2 starts from that. At the charge +1 the same atoms were 0.6 eV lower as another defect, in HSE06, which isn't counted. At the charge 0 the same atoms were 1.9 eV lower as another defect, in HSE06, which isn't counted.", "HSE06": 0.03, "screened hybrid": -0.06, "r²SCAN+rVV10": 0.41}, {"member": "Re_Se in GaSe", "note": "HSE06's gap is 2.85 eV. In the screened hybrid the perfect sheet's own level for trapped holes is deeper than this one or within 0.2 eV of it, so in this step the defect holds them little better, if at all. At the charge 0 the same atoms were 2.6 eV lower as another defect, in HSE06, which isn't counted.", "HSE06": -1.38, "screened hybrid": -1.51, "r²SCAN+rVV10": -1.47, "rev-vdW-DF2": -1.06}], "agreement": {"margin": 0.1, "all methods": {"on_each_member's_sign": {"agree": 6, "disagree": 0, "too_close_to_tell": 3}, "on_each_pair's_order": {"agree": 29, "disagree": 1, "too_close_to_tell": 6}}, "screened hybrid against HSE06": {"on_each_member's_sign": {"agree": 8, "disagree": 0, "too_close_to_tell": 1}, "on_each_pair's_order": {"agree": 34, "disagree": 0, "too_close_to_tell": 2}, "mean_difference": 0.0278, "mean_absolute_difference_as_percent_of_the_mean_size": 11.1, "mean_absolute_difference_in_changes_between_members_as_percent_of_their_mean_size": 15.7}, "r²SCAN+rVV10 against HSE06": {"on_each_member's_sign": {"agree": 8, "disagree": 0, "too_close_to_tell": 1}, "on_each_pair's_order": {"agree": 33, "disagree": 1, "too_close_to_tell": 2}, "mean_difference": 0.0356, "mean_absolute_difference_as_percent_of_the_mean_size": 20.6, "mean_absolute_difference_in_changes_between_members_as_percent_of_their_mean_size": 28.6}, "rev-vdW-DF2 against HSE06": {"on_each_member's_sign": {"agree": 6, "disagree": 0, "too_close_to_tell": 2}, "on_each_pair's_order": {"agree": 22, "disagree": 0, "too_close_to_tell": 6}, "mean_difference": 0.111, "mean_absolute_difference_as_percent_of_the_mean_size": 29.1, "mean_absolute_difference_in_changes_between_members_as_percent_of_their_mean_size": 40.6}}}, {"quantity": "the (0/-1) level, in eV above the middle of each method's own gap", "methods_and_checks": ["Plane-wave DFT, of single defects or pairs in free-standing monolayers, in cells of 72 to 252 sites at Γ, with no spin–orbit coupling. Each charge's lowest shape and spin was searched for, and charged cells are corrected to a lone defect. HSE06, r²SCAN+rVV10 and rev-vdW-DF2 are relaxed on their own lattices. The screened hybrid, whose exact exchange follows the sheet's screening, is a single point on HSE06's structure. X_Y is X on a site of Y, v a vacancy, ad an adatom and i an interstitial. The levels missed their lab check, by about 15% of the gap against 12 that were measured on substrates, and ordered those no better than chance. HSE06's type of doping was right in 24 of 26 cases. No formation energy was checked against a measurement."], "members": [{"member": "Re_S in MoS₂", "note": "HSE06's gap is 2.22 eV. At the charge -1, r²SCAN+rVV10 has another shape or spin than HSE06, and rev-vdW-DF2 starts from that.", "HSE06": 1.34, "screened hybrid": 1.33, "r²SCAN+rVV10": 1.12, "rev-vdW-DF2": 0.91}, {"member": "Re_Se in WSe₂", "note": "HSE06's gap is 2.08 eV.", "HSE06": 0.83, "screened hybrid": 0.81, "r²SCAN+rVV10": 0.69, "rev-vdW-DF2": 0.5}, {"member": "Re_Se in MoSe₂", "note": "HSE06's gap is 1.98 eV.", "HSE06": 0.65, "screened hybrid": 0.67, "r²SCAN+rVV10": 0.53, "rev-vdW-DF2": 0.36}, {"member": "Re_Te in MoTe₂", "note": "HSE06's gap is 1.57 eV.", "HSE06": 0.23, "screened hybrid": 0.3, "r²SCAN+rVV10": 0.3, "rev-vdW-DF2": 0.38}, {"member": "Re_N in h-BN", "note": "HSE06's gap is 5.67 eV.", "HSE06": 1.56, "screened hybrid": 1.82, "r²SCAN+rVV10": 1.2, "rev-vdW-DF2": 1.19}, {"member": "Re_Se in InSe", "note": "HSE06's gap is 2.27 eV. At the charge -1 the same atoms were 0.8 eV lower as another defect, in HSE06, which isn't counted.", "HSE06": 0.91, "screened hybrid": 0.95, "r²SCAN+rVV10": 0.79, "rev-vdW-DF2": 0.79}, {"member": "Re_S in HfS₂", "note": "HSE06's gap is 2.18 eV.", "HSE06": 0.72, "screened hybrid": 0.65, "r²SCAN+rVV10": 0.65, "rev-vdW-DF2": 0.6}, {"member": "Re_Se in PtSe₂", "note": "HSE06's gap is 1.98 eV. The defect overlaps its images, so this value depends on the cell's size. In r²SCAN+rVV10 it moves by +0.15 eV from Γ to the zone's boundary. At the charge 0 the same atoms were 1.3 eV lower as another defect, in HSE06, which isn't counted.", "HSE06": 1.25, "screened hybrid": 1.21, "r²SCAN+rVV10": 1.12}, {"member": "Re_S in SnS₂", "note": "HSE06's gap is 2.52 eV. At the charge 0 the same atoms were 1.9 eV lower as another defect, in HSE06, which isn't counted.", "HSE06": 0.88, "screened hybrid": 0.9, "r²SCAN+rVV10": 0.77, "rev-vdW-DF2": 0.62}, {"member": "Re_Se in GaSe", "note": "HSE06's gap is 2.85 eV. At the charge -1, r²SCAN+rVV10 has another shape or spin than HSE06, and rev-vdW-DF2 starts from that. At the charge 0 the same atoms were 2.6 eV lower as another defect, in HSE06, which isn't counted.", "HSE06": 0.77, "screened hybrid": 0.92, "r²SCAN+rVV10": 0.65, "rev-vdW-DF2": 0.62}], "agreement": {"margin": 0.1, "all methods": {"on_each_member's_sign": {"agree": 10, "disagree": 0}, "on_each_pair's_order": {"agree": 31, "disagree": 0, "too_close_to_tell": 14}}, "screened hybrid against HSE06": {"on_each_member's_sign": {"agree": 10, "disagree": 0}, "on_each_pair's_order": {"agree": 36, "disagree": 0, "too_close_to_tell": 9}, "mean_difference": 0.042, "mean_absolute_difference_as_percent_of_the_mean_size": 7.7, "mean_absolute_difference_in_changes_between_members_as_percent_of_their_mean_size": 24.6}, "r²SCAN+rVV10 against HSE06": {"on_each_member's_sign": {"agree": 10, "disagree": 0}, "on_each_pair's_order": {"agree": 35, "disagree": 0, "too_close_to_tell": 10}, "mean_difference": -0.132, "mean_absolute_difference_as_percent_of_the_mean_size": 16.0, "mean_absolute_difference_in_changes_between_members_as_percent_of_their_mean_size": 25.6}, "rev-vdW-DF2 against HSE06": {"on_each_member's_sign": {"agree": 9, "disagree": 0}, "on_each_pair's_order": {"agree": 26, "disagree": 0, "too_close_to_tell": 10}, "mean_difference": -0.213, "mean_absolute_difference_as_percent_of_the_mean_size": 28.1, "mean_absolute_difference_in_changes_between_members_as_percent_of_their_mean_size": 46.1}}}]}